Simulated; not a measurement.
{"property": "adsorption energy beyond DFT", "adsorbate": "SiCl4", "adsorbate_name": "silicon tetrachloride", "adsorbate_formula": "Cl4Si", "surface": "W(110), with half a layer of O in threefold hollows (2×1)", "series": ["Adsorption of the chlorosilanes on W(110), with half a layer of O in threefold hollows (2×1), changing the number of Cl", "Adsorption of the methylchlorosilanes on W(110), with half a layer of O in threefold hollows (2×1), changing the number of Cl", "Adsorption of the compounds SiX4 on W(110), with half a layer of O in threefold hollows (2×1), changing the ligands", "Adsorption of the compounds MCl4 on W(110), with half a layer of O in threefold hollows (2×1), changing the central atom M", "Adsorption of SiCl4 on metals with adsorbed O, changing the metal, with its usual cover of O"], "definition": "The energy of the slab with one adsorbate, less those of the relaxed clean slab and the free adsorbate, so that a negative one means binding. It has no zero-point, thermal or spin–orbit term.", "slab": "The slab was cut from the bulk crystal, with 4 atomic layers. The lowest 2 are held at the bulk's places. Its cell has 64 W and 8 O, and one adsorbate on one side, which is 0.88 per nm².", "structures": "A value beyond DFT is from single points on r²SCAN+rVV10's lattice and structures, and not at its own minimum. The structure with the adsorbate is the lowest found in which it stays whole, from poses that learned potentials proposed. No atom of it is within bonding distance of the surface, and it has no ordinary hydrogen bond.", "methods": {"RPA": "Exact exchange and the RPA's correlation on PBEsol's orbitals, with PAW, cutoffs of 570 eV for the orbitals and 200 eV for the response, and the DFT code's own corrections for that cutoff and for the mesh. It takes the whole slab, without spin, in a cell 26 Å high, with a shifted 2×2 mesh, and the free adsorbate in a box. The slab has Fermi–Dirac smearing of 0.1 eV.", "the functionals": "Plane-wave PAW DFT, with a dipole correction and Gaussian smearing of 0.2 eV, extrapolated to none. r²SCAN+rVV10 relaxed the slabs at a cutoff of 570 eV with a Γ-centred 3×3 mesh. rev-vdW-DF2 and vdW-DF2 each relaxed the lowest structure and its references again, with no search of its own (so a looser form may be lower in it) and with the slab scaled to its own lattice, at 510 eV (570 for vdW-DF2). The free adsorbate is in a box, at Γ with 0.01 eV of smearing. The DFT code's cutoffs are the middle of a smooth edge, and its single points have its search for lower electronic states. The slab's runs have no spin."}, "known_errors": {"beyond DFT": "This sort of face and adsorbate is unchecked against measurements. Against 16 measured energies of NH₃ and small organic molecules on Cu, Ag, Au and Pt, RPA erred by 0.12 eV (18%) on average, and missed our marks for changes between like cases; r²SCAN+rVV10 erred by 0.22 eV (31%) in the same cases. In tests of convergence alone, a finer mesh or a higher response cutoff moved the RPA by 0.01 eV (1%) on average.", "the functionals": "This sort of face wasn't checked against measurements. On others r²SCAN+rVV10 mostly bound small adsorbates too strongly, with mean errors of 23% for atoms, radicals and CO on bare metals, 31% for other molecules there and 41% on bare conducting compounds. Against the RPA on its own structures, on Cu, Ru, Mo and TiN, r²SCAN+rVV10 bound molecules more strongly by 0.42 eV on average (44%, in 38 cases), and atoms and radicals by 0.45 eV (12%, in 17). rev-vdW-DF2 did so by 21% and 13%. In 70 random cases, two searches that were at least as thorough as this one differed by over 0.05 eV in five (by up to 1.2 eV, or about 50%), and in a sixth only one of them found a minimum with the molecule whole. So a lower structure is missed in a few per cent or more. In 25 cases, 1.3 to 2 times the area moved the energy by 0.02 eV on average (1%), and 0.19 at most. On ten metallic faces two more held layers moved CO's and O's energies by 0.06 eV on average (2%), and by 0.13 at most."}, "notes": ["In r²SCAN+rVV10 the search also met a lower product of a reaction, so the whole adsorbate is at best metastable."], "adsorption_energy_eV": {"RPA": -0.4, "r²SCAN+rVV10": -0.52, "rev-vdW-DF2": -0.42, "vdW-DF2": -0.41}, "agreement": "All the methods agree on the sign.", "structure": {"about": "In Å, from the slab's nearest atom, with z along the outward normal.", "cell_ang": [[10.951, 0.0, 0.0], [-3.65, 10.325, 0.0], [0.0, 0.0, 29.0]], "adsorbate": ["Si -2.20 0.59 3.22", "Cl -2.78 0.38 5.14", "Cl -2.34 -1.21 2.29", "Cl -3.44 1.91 2.30", "Cl -0.30 1.26 3.15"], "nearest_atoms_of_the_slab": ["O 0.00 0.00 0.00", "O -0.91 2.58 0.00", "O -4.57 -2.59 0.00", "W -1.44 -0.83 -1.19", "O -5.48 -0.01 0.00", "W -2.35 1.75 -1.20", "W -4.98 1.64 -1.14", "O -6.39 2.58 0.00", "W -4.07 -0.94 -1.14", "O 0.90 -2.59 0.00"]}, "run_times": ["the RPA on PBEsol's orbitals, in the DFT code, 2 runs (72 to 77 atoms): 355 to 372 s each on one H100.", "the RPA on PBEsol's orbitals, for the free adsorbate, in the DFT code (5 atoms): 21 s on one H100."]}